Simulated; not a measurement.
{"formula": "Ca2ZnIn3", "space_group": "Cm", "property": "orbital make-up of the electronic states", "method": {"name": "r²SCAN, with Löwdin's projections of the states", "program": "our DFT code", "known_error": "In our tests on 61 crystals, our DFT code and VASP agreed within 0.05 eV on a centre and 1 point on a share nine times in ten, but another choice of orbitals often changes a share by 10 to 60% of itself, and typically moves a centre by 0.1 eV, or by 0.3 for an early metal's d and 0.7 for a metal's p."}, "notes": ["Our DFT code projects the states on free atoms' orbitals, made orthogonal by Löwdin's method, and our own script averages over energy, so counts and shares are approximate.", "A shell's centre is the mean energy of the middle 80% of its filled states, over all its element's atoms, and its marks are the means around their 10% and 90% points. Its count includes its share of the bonds, so a formally empty shell has one too.", "In our tests against measurement (in arXiv:1505.05245 and arXiv:2007.11150), r²SCAN put the d states of Zn and Cd 1.6 to 3.2 eV too high.", "Energies are from the Fermi level, and states are counted down to −17 eV. A shell may have gaps between its marks, so its centre is a mean and needn't be a level. Weight in a distant band can pull a mark far out, and the centre too.", "Densities of states are of both spins, and are converged to about 5%, except beside narrow peaks and in dips. Those at the Fermi level are averaged over about 0.1 eV, so beside a steep edge they take in its tail.", "The rest of the states lies in shells that aren't named, such as most elements' outer s, or in no orbital, as between the atoms. Most metals' empty p shells aren't projected on, so their neighbours' counts and shares take in part of that weight.", "The empty d shell of Ca is projected on for the shares, and not for the counts.", "The d shell of Ca is wide enough to take in part of the neighbours' states, so its weight at the Fermi level can be too high.", "These states are calculated without spin–orbit coupling, which would split In 5p."], "values": {"filled_shells": {"Zn 3d": {"electrons_per_atom": 10.0, "centre_eV": -7.46, "lower_mark_eV": -7.6, "upper_mark_eV": -7.3}, "In 5s": {"electrons_per_atom": 1.3, "centre_eV": -5.81, "lower_mark_eV": -8.2, "upper_mark_eV": -2.2}, "In 5p": {"electrons_per_atom": 2.8, "centre_eV": -2.4, "lower_mark_eV": -6.2, "upper_mark_eV": -0.5}}, "states_at_the_fermi_level_per_eV_per_atom": 0.34, "mean_states_per_eV_per_atom_in_ranges_from_the_fermi_level": {"−1.5 to 0 eV": 0.44, "−0.3 to 0 eV": 0.36, "0 to 0.3 eV": 0.29, "0 to 1.5 eV": 0.44}, "shares_at_the_fermi_level_percent": {"In 5p": 51, "Ca 3d": 32, "In 5s": 6, "the rest": 11}, "states_at_the_fermi_level_per_eV_per_atom_of_its_element": {"Ca 3d": 0.32, "Zn 3d": 0.009, "In 5s": 0.039, "In 5p": 0.34}}, "structure": {"cell": {"a": 11.277, "b": 4.798, "c": 7.682, "beta": 132.73}, "sites": [["Ca", "2a", 0, 0, 0], ["Ca", "2a", 0.08, 0, 0.5789], ["Zn", "2a", 0.3692, 0, 0.5585], ["In", "2a", 0.3772, 0, 0.188], ["In", "2a", 0.685, 0, 0.9716], ["In", "2a", 0.7129, 0, 0.4104]], "relaxed_in": "r²SCAN", "starting_structure": "a calculated one, made by putting other elements into a structure from the Materials Project or the Crystallography Open Database and relaxing it with the learned potential PET-OMat"}, "ground_state": {"method": "r²SCAN", "program": "our DFT code", "energy_above_hull_meV_per_atom": 22, "magnetic_order": "none"}, "notes_on_the_results": {"notes": ["Within 1.5 eV of the Fermi level the density of states, per eV and atom and averaged over about 0.1 eV, is highest (0.60) at −1.45 eV. It stays above half of that from −2.88 to +0.13 eV, which reaches beyond those 1.5 eV. Within 1.5 eV of the Fermi level it is lowest (0.27) at +0.25 eV."]}, "run_times": {"this_property": ["Our DFT code, r²SCAN single point with density of states, 2 runs (6 atoms, 9×9×9 k-mesh, 16×16×16 k-mesh for the density of states): 87 to 92 s each on 16 vCPUs (AMD EPYC).", "Of these, the runs added for the analysis of the shells (methods run: r²SCAN) used 25 vCPU-minutes.", "Of these, the runs added for the analysis of the Fermi level (methods run: r²SCAN) used 23 vCPU-minutes.", "A calculation may also rest on runs that weren't added for it."]}}